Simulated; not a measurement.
{"formula": "ZnInAsTe", "space_group": "R3m", "property": "point defect", "of": {"defect": "Te on As's site"}, "method": {"name": "HSE06 supercell at one k-point, with the atoms held where r²SCAN+rVV10 left them after a search in PBEsol, and corrected for its size", "program": "VASP 6.6.1, with our DFT code for the band gap and the permittivities, and pydefect 0.10.1 for the correction", "known_error": "This sort of defect wasn't checked systematically, but donors' levels deeper than 0.1 eV were 0.3 eV from measured ones on average, and anion vacancies' 0.5 eV."}, "notes": ["Charges from +1 to −1 were calculated, in a supercell of 48 atoms whose images lie 11.4 Å apart. There, at one mean-value k-point, away from Γ, VASP relaxed eleven defect structures with PBEsol, and then, with r²SCAN+rVV10, the best at each charge that the defect held. A relaxation stops, often at its first step in the second functional, once it is predicted to gain under 4 meV more in the first or 8 meV in the second, and that gain is counted. One that runs out of steps may have up to 50 meV left. The size correction (after Kumagai and Oba) uses a static permittivity of 12.9.", "Only the nearest neighbours are listed, so longer bonds may be left out.", "A shallow level's depth isn't the hybrid's own, since the model takes its mass and permittivity from the study in r²SCAN.", "The remaining notes are on the crystal's structure and ground state.", "Without spin–orbit coupling, a narrow gap in r²SCAN+rVV10 of a compound of Sb, Te, Hg or Tl can be too wide as well as too narrow.", "With spin–orbit coupling a gap in r²SCAN+rVV10 is usually too narrow, so it needn't be nearer the real one than the gap without."], "caution": "Some of these results are doubtful; see the notes after them.", "values": {"host_band_gap_eV": 1.01, "stable_charges": [1, 0], "transition_levels": [{"charges": "+1/0", "above_valence_band_eV": 1.01, "below_conduction_band_eV": 0.0, "kind": "shallow donor"}]}, "structure": {"cell": {"a": 4.303, "c": 21.095}, "sites": [["Zn", "3a", 0, 0, 0], ["In", "3a", 0, 0, 0.4875], ["As", "3a", 0, 0, 0.1149], ["Te", "3a", 0, 0, 0.6227]], "relaxed_in": "r²SCAN+rVV10", "starting_structure": "a calculated one, made by putting other elements into a structure from the Materials Project or the Crystallography Open Database and relaxing it with the learned potential PET-OMat"}, "ground_state": {"method": "r²SCAN+rVV10", "program": "our DFT code", "energy_above_hull_meV_per_atom": 10, "magnetic_order": "none"}, "notes_on_the_results": {"notes": ["VASP then ran HSE06 on two of the defect's structures and on the perfect cell, with the atoms held. Those are the states that were stable in r²SCAN or might become so, and the hybrid hasn't tested any other charge. The valence-band top is the perfect cell's highest level, moved by r²SCAN's step from its k-point to the true top, and the gap of 1.0 eV is HSE06's by our DFT code. These values leave out spin–orbit coupling, which narrows the ground state's gap by 0.19 eV.", "As the Fermi level rises through the gap, the defect's charge goes from +1 to 0. (+1/0) is shallow: no deeper state of its electron was found, and a hydrogen-like model with a calculated band mass of 0.079 free-electron masses binds it by under 0.01 eV. No negative state was found to be stable in the gap.", "Counting from the valence-band top, the study from r²SCAN+rVV10's energies, in the same gap, has (+1/0) shallow, under 0.01 eV from the conduction-band bottom by a hydrogen-like model.", "At a charge of +1, it has 1 Zn at 2.65 Å and 3 In at 2.85 Å, where As had 1 Zn at 2.42 Å and 3 In at 2.62 Å.", "In HSE06 some of the charge is in a band at a charge of 0, so that state is left out.", "At a charge of −1 the extra electrons spread widely from each of the search's usual starting structures that settled in PBEsol, whose conduction band lies too low. So four distorted starting structures were relaxed again at a k-point where that band lies 0.21 eV higher. The lowest structure that kept those electrons localised was relaxed in r²SCAN+rVV10 at the usual k-point, and kept them there too.", "These further numbers aren't settled. A state at a charge of 0 isn't counted, since some of the charge is in a band. If it is counted, then by HSE06's own states, at +1 and 0, (+1/0) lies 0.97 eV inside the conduction band. The energy of so spread an electron depends on the cell. At its one k-point, the perfect crystal's lowest empty level lies 1.22 eV above the conduction-band bottom, and the electron gains up to 0.10 eV by exchange with itself."]}, "run_times": {"this_property": ["Our DFT code, r²SCAN single point, 2 runs (4 atoms): 5 s (108 k-points) and 6 s (392 k-points) on 4 vCPUs.", "Our DFT code, r²SCAN single point with band energies, 5 runs (4 atoms, 196 k-points): from 7 s (bands at 4 k-points) to 19 s (bands at 150 k-points) on 4 vCPUs, summing to 52 s.", "Our DFT code, HSE06 single point with band energies (4 atoms, 196 k-points, bands at 2 k-points): 53 s on 16 vCPUs (AMD EPYC).", "Our DFT code, r²SCAN DFPT Γ-point phonons, permittivity and Born charges with their ground state (4 atoms, 392 k-points, further k-points of its own for the field's response): 73 s on 16 vCPUs (AMD EPYC).", "pydefect, finite-size charge corrections, 12 runs: 2 to 3 s each on 4 vCPUs, summing to 27 s.", "Its runs, timed or not, include those on the perfect crystal, and the semilocal search for the defect's structures."]}}